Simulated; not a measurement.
{"formula": "CaAs2O6", "space_group": "P-31m", "property": "surface energy and band edges", "of": {"face": "(0 0 0 1)", "termination": "half a plane of Ca, with 3 O at 1.52 Å beneath it as cut"}, "method": {"name": "r²SCAN on a slab, with HSE06 for the band edges that are marked so", "program": "dft", "known_error": "In our tests on ten faces, ionisation energies were on average 0.4 eV off in HSE06 and 0.8 in r²SCAN, and up to 1.1 and 1.7 too low (MgO), and seven faces' affinities 0.3 and 0.4 eV off on average, and up to 0.9 and 1.2; the surface energy is untested."}, "notes": ["The band edges are the crystal's own, and leave out the face's states in the gap.", "The cut leaves half of one plane on each side, and a face that ends in a whole plane can have very different values.", "The cut breaks 14.8 Ca–O (2.37 Å) bonds per nm², for the two new faces together.", "The slab is bare and stoichiometric. A learned potential (PET-OMat) chose its cut and starting positions, from which r²SCAN relaxed it, with its middle held. A reconstruction may have been missed.", "The remaining notes are on the crystal's structure and ground state.", "The gap in r²SCAN is typically 20 to 30% too narrow, by our tests."], "caution": "Some of these results are doubtful; see the notes after them.", "structure": {"cell": {"a": 4.841, "c": 5.098}, "sites": [["Ca", "1a", 0, 0, 0], ["As", "2d", "1/3", "2/3", 0.5], ["O", "6k", 0.3769, 0, 0.2981]], "relaxed_in": "r²SCAN", "starting_structure": "a calculated one from the Materials Project", "slab": {"atoms": 72, "thickness_A": 20.4, "surface_cell": {"a": 4.84, "b": 8.38, "gamma": 90.0}}}, "values": {"surface_energy_J_per_m2": 1.2, "ionisation_energy_eV": 4.9, "electron_affinity_eV": 0.42, "ionisation_energy_hse06_eV": 5.72, "electron_affinity_hse06_eV": 0.0, "gap_at_face_eV": 3.89, "filled_surface_states_above_valence_top_eV": 0.27, "empty_surface_states_below_conduction_bottom_eV": 0.32, "tensile_surface_stress_averaged_over_directions_N_per_m": -1.4, "outer_atoms_move_out_from_slab_middle_A": {"Ca": -0.45}}, "ground_state": {"method": "r²SCAN", "program": "dft", "energy_above_hull_meV_per_atom": 0, "magnetic_order": "none"}, "notes_on_the_results": {"notes": ["The lowest of the face's empty states lies only 0.74 eV under the vacuum level, and so may reach well outside the face."]}, "run_times": {"this_property": ["The learned potential PET-OMat, first guess at the structure, which DFT may not use (9 atoms): 9 s on 4 vCPUs (AMD EPYC).", "The learned potential PET-OMat, screening and relaxations of candidate slabs, 3 runs (at most 128 atoms): from 87 s (1 face) to 6.5 min (13 faces) on 16 vCPUs, summing to 10 min.", "r²SCAN relaxation in a fixed cell (36 atoms, 12 k-points, cell with vacuum, 5 steps): 45 s on 4 vCPUs (Intel Xeon 6975P-C).", "r²SCAN relaxation in a fixed cell, 7 runs (cell with vacuum): from 16 s (27 atoms, 16 k-points, 5 steps) to 40 s (90 atoms, 8 k-points, 4 steps) on 16 vCPUs (AMD EPYC), summing to 3.0 min.", "r²SCAN single point, 7 runs (cell with vacuum): from 8 s (36 atoms, 15 k-points) to 35 s (90 atoms, 10 k-points) on 16 vCPUs (AMD EPYC), summing to 2.3 min.", "r²SCAN single point, 9 runs: from 7 s (9 atoms, 120 k-points) to 49 s (54 atoms, 15 k-points, cell with vacuum) on 4 vCPUs, summing to 2.8 min.", "r²SCAN single point with band energies, 4 runs (cell with vacuum): from 43 s (54 atoms, 15 k-points, bands at 29 k-points) to 81 s (90 atoms, 10 k-points, bands at 22 k-points) on 16 vCPUs (AMD EPYC), summing to 3.7 min.", "r²SCAN single point with band energies, 2 runs (9 atoms, bands at 1 k-point): 5 s (4×4×4 k-mesh) and 5 s (81 k-points) on 4 vCPUs (AMD EPYC).", "HSE06 single point with band energies (9 atoms, 4×4×4 k-mesh, bands at 4 k-points): 9 s on 16 vCPUs (AMD EPYC).", "HSE06 single point, 4 runs (cell with vacuum): from 2.1 min (27 atoms, 9 k-points) to 9.8 min (54 atoms, 6 k-points) on 16 vCPUs (AMD EPYC), summing to 25 min.", "Together these used 12 vCPU-hours.", "These runs were for 4 cuts of its faces together."]}}